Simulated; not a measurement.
{"film": "amorphous InGaZnO₄ of low density (4.75 g/cm³)", "defect": "one H in an oxygen vacancy", "method": "Plane-wave PAW DFT in VASP 6.6.1, with the potentials In_d, Ga_d_GW, Zn, O and H, at 450 eV, in a periodic amorphous cell of about 72 metal atoms, made self-consistent at the one k-point (¼, ¼, ¼). Each run begins with a rough one in PBEsol, which in a charged cell gives a BRMIX warning, as it starts from neutral atoms. Every run is a single point at a structure that r²SCAN relaxed in our DFT code, in a cell that a learned potential had quenched. A defect's structure is a minimum from a search about one site. It needn't be the lowest there, nor its charge the stable one. The cell has one defect for about 100 O, and a uniform background cancels any charge. Its O are matched to the perfect film's by the least movement, which also names any vacant site, and a distance from the defect is from the nearest of that site and its H. r²SCAN and LAK are meta-GGAs, and HSE06 is a screened hybrid. A shift is a core electron's binding energy, as XPS sees it, less its element's mean in the perfect cell. An initial-state shift has no hole, and is that of the depth of r²SCAN's 1s level, for the metals too. A shift with the hole comes from the cost in total energy of taking an electron from one atom's O 1s, In 3d, Ga 2p or Zn 2p shell and out of the cell, while the valence electrons relax, without spin, and the atoms and the other core electrons are held. That cost less the 1s level's depth is set against its mean over eight O, or two atoms of that metal, drawn at random from the perfect cell, and the difference is added to the initial-state shift. A defect's cell is aligned with the perfect one on the levels of the half of the atoms that lie furthest from the defect. The atoms described are any hydroxyl's O, the nearest metal to any H on metal and, where electrons are trapped, the nearby metal or pair of metals whose spheres gain most s electrons in r²SCAN. Beside an H, those must also match the metals that hold the electrons in our DFT code. If that leaves no O or no metal, the most changed one is added, which is that within 4 Å whose 1s level the defect moves most, up or down. In, Ga and Zn count as bonded to O within 2.65, 2.35 and 2.5 Å, and to H within 2.45, 2.2 and 2.25, and H to O within 1.3.", "film's_making": "The film is modelled by 8 cubic, periodic and stoichiometric cells of 168 atoms, with no surface and no hydrogen of their own. A learned potential cooled each from a melt, at 10 K/ps from 1,900 to 700 K, in a swollen box that it then released, which left it less dense, with wider voids. r²SCAN relaxed the cells to zero pressure, though a cube keeps a shear stress of about 1 GPa, and aged them: it put a vacancy (neutral, and +2) or a proton at each O, or a hydride beside each metal atom, relaxed, undid that and relaxed again, and kept any form that was over 0.04 eV lower with no O–O or metal–metal bond. A wider search can still find lower ones. A sputtered or ALD film isn't made so, and its structure may differ.", "known_errors": "An initial-state shift can have the wrong sign beside a defect: in our first 450 or so defects, r²SCAN's hole added 0.4 to 1.0 eV at a hydroxyl, and took 0.3 to 1.0 eV from a metal with trapped electrons, 0.2 ± 0.1 from a hydride's metal and 0.1 ± 0.2 from an O beside a vacancy. Beside a charged defect that was alone, with no free carriers, the shifts would be roughly 0.2 eV higher for each positive charge and lower for each negative one, which can be 100% of them, and that isn't added. The few drawn atoms leave the zero of the shifts with a hole unsure by about 0.04 eV, or 8% of a shift of 0.5 eV. In five defects' cells, a cutoff of 600 eV or four k-points moved r²SCAN's shifts by at most 0.01 eV, or 2% of their mean size. Between gases, such shifts were within about 5% of those of PySCF with all electrons, though each metal had only two or three gases. No larger cell was tried, and no second code has repeated a film.", "lab_check": "Against hydroxyls' measured O 1s shifts in eight crystalline hydroxides and oxyhydroxides, r²SCAN's were 14% (0.16 eV) off on average, mostly too small, which passes our bar of 25%. LAK's and HSE06's were 12% off. In amorphous InGaZnO₄, ZnGa₂O₄ and ZnAl₂O₄, seven separations of O 1s from a metal's line, less the same in that metal's own oxide, were 92% (0.23 eV) off in r²SCAN, which misses that bar, though the sources themselves scatter by 0.1 to 0.3 eV. The shifts of metal–metal bonds in GaSe and InSe had the right sign and were 33% too small, but are too few for a test. No shift at a vacancy or a hydride was checked.", "series": "XPS shifts: single H atoms in oxygen vacancies in amorphous InGaZnO₄ of low density (4.75 g/cm³)", "cell": {"name": "cell 1, site 143", "atoms_with_no_defect": "In24 Ga24 Zn24 O96", "side_Å": 13.92, "film's_density_g/cm³": 4.75}, "charge": "+1", "hydrogen_is": "H on metal", "metals_about_the_vacant_site_in_the_perfect_film": "In3", "atoms_within_4_Å_of_the_defect_or_described_below,_by_their_numbers_in_this_cell,_xyz_in_Å": "the vacant site: 0.04 -0.53 0.11; H 167: 0.00 0.00 0.00; In 14: -0.15 0.42 -1.87; In 22: -1.00 0.69 1.55; O 161: -2.07 -1.03 1.38; O 132: 1.49 1.71 -1.50; O 98: -1.74 -1.51 -1.84; O 82: -2.18 2.03 0.44; In 19: -2.22 -2.54 0.00; Zn 62: 2.82 1.06 -0.36; O 124: 0.39 2.32 1.96; O 137: 0.54 -1.11 -3.08; O 121: -1.49 1.97 -2.29; O 123: 3.13 1.04 1.50; O 72: -0.87 -3.92 -0.87; Ga 31: -2.98 1.79 -1.22; In 7: -0.39 -2.94 -2.67; Ga 24: 2.07 1.98 2.66; O 101: 3.26 -2.32 -1.29", "atoms": [{"line": "O 1s of atom 161", "is": "the most changed O within 4 Å", "neighbours_(and_how_many_O_each_metal_has)": "Zn at 1.87 Å (4 O), In at 2.03 Å (4 O), In at 2.05 Å (5 O)", "from_the_defect_Å": 2.51, "in_the_perfect_film": "Zn at 1.84 Å (4 O), In at 2.04 Å (5 O), In at 2.05 Å (5 O)", "moved_from_there_Å": 0.41, "initial-state_shift_in_r²SCAN_eV": -0.03, "of_which_the_change_from_the_perfect_film_eV": 0.48, "shift_with_the_hole_eV": {"r²SCAN": -0.07, "LAK": -0.08, "HSE06": -0.08}}, {"line": "In 3d of atom 14", "is": "the nearest metal to an H on metal", "neighbours": "O at 2.08, 2.09, 2.12 and 2.50 Å; H at 1.92 Å; nearest metal Ga at 3.21 Å", "from_the_defect_Å": 1.92, "in_the_perfect_film": "O at 2.10, 2.11, 2.11, 2.12 and 2.52 Å; nearest metal Ga at 3.20 Å", "moved_from_there_Å": 0.14, "initial-state_shift_in_r²SCAN_eV": 0.56, "of_which_the_change_from_the_perfect_film_eV": 0.58, "shift_with_the_hole_eV": {"r²SCAN": 0.34, "LAK": 0.34, "HSE06": 0.37}}], "other_atoms_within_4_Å": {"columns": "the atom (and its neighbours), its distance from the defect in Å, its initial-state shift in r²SCAN, and the change in that from the perfect film, in eV", "rows": ["In 22 (4 O and 1 H, was 5 O) 1.97 0.26 0.52", "O 132 (InZn2) 2.72 -0.07 0.17", "O 98 (In4) 2.82 0.41 0.29", "O 82 (In2Ga) 3.01 0.15 0.08", "In 19 (5 O) 3.02 0.24 0.22", "Zn 62 (3 O) 3.03 0.78 0.21", "O 124 (In2GaZn) 3.06 0.59 0.04", "O 137 (In3) 3.28 0.11 0.18", "O 121 (InGaZn) 3.37 0.09 0.17", "O 123 (InGaZn) 3.62 0.41 0.07", "O 72 (In2Ga) 3.64 0.01 0.02", "Ga 31 (4 O) 3.68 0.16 0.13", "In 7 (5 O) 3.70 0.02 0.10", "Ga 24 (4 O) 3.91 0.36 0.00", "O 101 (In2Ga) 3.94 -0.05 0.05"]}, "initial-state_shifts_in_r²SCAN_of_the_cell's_95_O": {"mean_change_from_the_perfect_film_of_the_10_within_4_Å_eV": 0.15, "greatest_eV": {"here": 1.19, "at_the_same_sites_in_the_perfect_film": 1.22}, "number_over_+0.8_eV": {"here": 4, "at_the_same_sites_in_the_perfect_film": 2}}, "rough_addition_to_the_shifts_beside_the_defect_if_it_were_alone,_with_no_background_or_free_carriers,_as_a_point_charge_in_the_film's_calculated_static_permittivity_eV": 0.3, "mean_seconds_for_one_hole_on_16_vCPUs,_with_the_last_two_starting_from_r²SCAN's_orbitals": {"the start in PBEsol": 322, "r²SCAN": 667, "LAK": 690, "HSE06": 2996}, "run_times": ["r²SCAN ground state, with core levels and field gradients, in VASP, 2 runs (168 atoms): 685 to 902 s each on 16 vCPUs (AMD EPYC, Intel Xeon).", "single points with a core hole in r²SCAN, then LAK, then HSE06, in VASP, 2 runs (168 atoms): 4,619 to 4,738 s each on 16 vCPUs (AMD EPYC, Intel Xeon).", "LAK ground state, with core levels and field gradients, in VASP (168 atoms): 1,358 s on 16 vCPUs (Intel Xeon).", "HSE06 ground state, with core levels and field gradients, in VASP (168 atoms): 4,003 s on 16 vCPUs (AMD EPYC)."]}